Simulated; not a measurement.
{"formula": "C20H18O2", "space_group": "P2_1/c", "property": "electric field gradients and quadrupole couplings", "method": {"name": "r²SCAN+rVV10", "program": "dft", "known_error": "In our tests on 74 crystals, 83 quadrupole couplings of various elements lay typically 10% from the measured ones, and within 25% four times in five, though small ones can be far off."}, "notes": ["The gradients are for atoms at rest. Vzz is the tensor's principal value of largest size. A coupling is the size of eQVzz/h, for the isotope's tabulated quadrupole moment Q (Stone, IAEA, INDC(NDS)-0833, 2021). A site's number counts its element's sites in the structure's order.", "Our tests had no ²H. Where water or a CH₃, NH₃ or NH₄ group turns, a measured coupling is an average, and can be far smaller.", "The remaining notes are on the crystal's structure and ground state.", "In a crystal of molecules, the gap in r²SCAN+rVV10 was typically 35 to 45% narrower than by G₀W₀ in our tests."], "structure": {"cell": {"a": 5.63, "b": 17.556, "c": 8.615, "beta": 121.39}, "sites": [["C", "4e", 0.0183, 0.163, 0.2928], ["C", "4e", 0.0716, 0.0027, 0.8668], ["C", "4e", 0.0992, 0.0562, 0.1358], ["C", "4e", 0.1126, 0.2181, 0.4279], ["C", "4e", 0.1686, 0.0581, 1.0023], ["C", "4e", 0.205, 0.1154, 0.2786], ["C", "4e", 0.2819, 0.0652, 0.7236], ["C", "4e", 0.3964, 0.2256, 0.5528], ["C", "4e", 0.4158, 0.6791, 0.9615], ["C", "4e", 0.4901, 0.1245, 0.4017], ["H", "4e", 0.0344, 0.7545, 0.0617], ["H", "4e", 0.2024, 0.6558, 0.3033], ["H", "4e", 0.1786, 0.1191, 0.7151], ["H", "4e", 0.1948, 0.685, 0.8646], ["H", "4e", 0.2991, 0.1041, 1.0058], ["H", "4e", 0.2873, 0.0572, 0.6004], ["H", "4e", 0.3627, 0.5877, 0.1076], ["H", "4e", 0.494, 0.0662, 0.842], ["H", "4e", 0.4685, 0.2334, 0.1623], ["O", "4e", 0.128, 0.0025, 0.7312]], "relaxed_in": "r²SCAN+rVV10", "starting_structure": "a measured one from the Crystallography Open Database"}, "values": {"sites": {"C1": {"Vzz_1e21_V_per_m2": 2.79, "asymmetry": 0.16}, "C2": {"Vzz_1e21_V_per_m2": -3.04, "asymmetry": 0.39}, "C3": {"Vzz_1e21_V_per_m2": 1.74, "asymmetry": 0.44}, "C4": {"Vzz_1e21_V_per_m2": 2.95, "asymmetry": 0.16}, "C5": {"Vzz_1e21_V_per_m2": 1.8, "asymmetry": 0.05}, "C6": {"Vzz_1e21_V_per_m2": 2.66, "asymmetry": 0.4}, "C7": {"Vzz_1e21_V_per_m2": 4.56, "asymmetry": 0.13}, "C8": {"Vzz_1e21_V_per_m2": 2.92, "asymmetry": 0.14}, "C9": {"Vzz_1e21_V_per_m2": 3.03, "asymmetry": 0.11}, "C10": {"Vzz_1e21_V_per_m2": 2.87, "asymmetry": 0.1}, "H1": {"Vzz_1e21_V_per_m2": 2.86, "asymmetry": 0.06, "isotope": "2H", "quadrupole_coupling_size_MHz": 0.197, "highest_NQR_line_MHz": 0.151}, "H2": {"Vzz_1e21_V_per_m2": 2.91, "asymmetry": 0.07, "isotope": "2H", "quadrupole_coupling_size_MHz": 0.201, "highest_NQR_line_MHz": 0.154}, "H3": {"Vzz_1e21_V_per_m2": 2.74, "asymmetry": 0.08, "isotope": "2H", "quadrupole_coupling_size_MHz": 0.189, "highest_NQR_line_MHz": 0.146}, "H4": {"Vzz_1e21_V_per_m2": 2.9, "asymmetry": 0.06, "isotope": "2H", "quadrupole_coupling_size_MHz": 0.2, "highest_NQR_line_MHz": 0.153}, "H5": {"Vzz_1e21_V_per_m2": 2.92, "asymmetry": 0.09, "isotope": "2H", "quadrupole_coupling_size_MHz": 0.202, "highest_NQR_line_MHz": 0.156}, "H6": {"Vzz_1e21_V_per_m2": 2.76, "asymmetry": 0.09, "isotope": "2H", "quadrupole_coupling_size_MHz": 0.191, "highest_NQR_line_MHz": 0.147}, "H7": {"Vzz_1e21_V_per_m2": 2.8, "asymmetry": 0.06, "isotope": "2H", "quadrupole_coupling_size_MHz": 0.194, "highest_NQR_line_MHz": 0.148}, "H8": {"Vzz_1e21_V_per_m2": 2.67, "asymmetry": 0.08, "isotope": "2H", "quadrupole_coupling_size_MHz": 0.185, "highest_NQR_line_MHz": 0.142}, "H9": {"Vzz_1e21_V_per_m2": 2.86, "asymmetry": 0.06, "isotope": "2H", "quadrupole_coupling_size_MHz": 0.198, "highest_NQR_line_MHz": 0.151}, "O": {"Vzz_1e21_V_per_m2": 17.5, "asymmetry": 0.72, "Vzz_axis": "at 31° to its shortest bond (to C)", "isotope": "17O", "quadrupole_coupling_size_MHz": 10.9, "highest_NQR_line_MHz": 3.01}}}, "ground_state": {"method": "r²SCAN+rVV10", "program": "dft", "energy_above_hull_meV_per_atom": 187, "magnetic_order": "none"}, "notes_on_the_results": {"notes": ["By Löwdin's projections, O's p orbital along the axis of Vzz holds 1.25 electrons, and the two across it 1.73 each on average. These counts move charge from anions to cations, so they compare only between sites with like neighbours, and to about 0.03 electron. In our tests such counts followed large changes of a gradient, but not always those of about 10%.", "The remaining notes are on the crystal's structure and ground state.", "Its volume ends 8% smaller than in the measured structure from which it began. The calculation leaves out thermal and zero-point expansion."]}, "run_times": {"this_property": ["r²SCAN+rVV10 single point with electric field gradients (80 atoms, 72 k-points): 37 s on 16 vCPUs (Intel Xeon).", "r²SCAN+rVV10 single point (80 atoms, 72 k-points): 66 s on 16 vCPUs (Intel Xeon).", "Together these used 27 vCPU-minutes."]}}